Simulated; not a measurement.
{"material": "amorphous Si₂₀Te₈₀", "family": "selector and phase-change alloys", "design": {"base": "Te", "second": "Si", "second_percent": 20, "third": null, "third_percent": 0, "fourth": null, "fourth_percent": 0}, "nominal_atomic_percent": {"Si": 20.0, "Te": 80.0}, "method": "One cell of this glass, which learned potentials quenched from the melt and DFT then relaxed. One cell's values scatter about the glass's. The melts were cooled under a load, which was chosen to bring six trial glasses near their measured densities. So fast a quench leaves more disorder than a real glass has, and the composition may really crystallise or unmix. VASP then calculated the cells in r²SCAN+rVV10 at one k-point, without spin. A cell counts as relaxed if no force is over 0.15 eV/Å. A learned potential proposes how the ions follow a strain or a field, and directions in which it slides are pinned. That can leave one cell's modulus a fifth too high. The moduli are Voigt's averages, an upper bound. Neighbours are counted within 0.4 Å of the sum of their covalent radii but not across four-membered rings, and their means are over the atoms. The mean bond length averages each kind of bond's median. The formation energy is from the elements' crystals and molecules, whose runs had their own cutoff and k-meshes, with no correction. The electrons' responses are plain r²SCAN's. The spectrum is of independent electrons on a finer mesh, with the empty bands raised by HSE06's shift. Tauc's line is fitted where α is 100,000 to 400,000 per cm. The index is at 1550 nm, from that spectrum alone. The index leaves out the defects' absorption, below the Tauc gap or under 0.25 eV in r²SCAN. A nearly gapless cell's index can be a fifth from the others'.", "check_against_measurements": {"summary": "Against measurements on chalcogenide films and glasses, this method's mean error, and its root-mean-square error in a change, were: density 3% low and 4% (32 cases, and 1 with no value); Young's modulus 14% low and 20% (32 cases); index 7% high and 11% (18 cases); dielectric constant κ 4% high and 24% (8 cases, and 2 with no value); Tauc gap 22% low and 29% (27 cases). Over amorphous materials of all sorts, they were 1% high and 2% for 50 bond lengths, and 1% high and 13% for 53 coordination numbers. Between like materials the Tauc gap did no better than predicting no change. There were too few cases to judge dielectric constant κ. No formation energy or thermal conductivity was compared.", "properties": {"density": {"bar": "met", "least_change_taken_as_resolved": "10%"}, "Young's modulus": {"bar": "missed, with an error in a change of 20%, against a bar of 13% and 44% for predicting no change", "least_change_taken_as_resolved": "22%"}, "refractive index": {"bar": "missed, with an error in a change of 11%, against a bar of 3.5% and 22% for predicting no change", "least_change_taken_as_resolved": "13%"}, "mean bond length": {"bar": "missed, with an error in a change of 2.7% among films, against a bar of 2% and 22% for predicting no change", "least_change_taken_as_resolved": "4%"}, "mean coordination number": {"bar": "missed, with an error in a change of 13% (15% among films), against a bar of 10% and 69% for predicting no change", "least_change_taken_as_resolved": "17%"}}, "failed": {"Tauc gap, between like materials": "an error in a change of 29%, against a bar of 9% and 24% for predicting no change"}}, "atoms_in_the_cell": {"Si": 20, "Te": 80}, "density_g_per_cm3": 4.97, "youngs_modulus_gpa": 18.291, "mean_coordination": 2.52, "mean_bond_length_angstrom": 2.639, "formation_energy_ev_per_atom": 0.056, "refractive_index": 3.646, "tauc_gap_ev": 0.929, "bulk_modulus_gpa": 12.833, "shear_modulus_gpa": 7.244, "hse06_gap_between_levels_at_gamma_ev": 0.44, "failures": ["It gave no response to a field. Its gap in r²SCAN is under 0.25 eV, which is too narrow for a finite field."], "structure_from_the_learned_potential": {"cubic_cell_side_angstrom": 15.187, "positions_angstrom": {"Si": [[4.326, 2.779, 5.817], [5.679, 8.976, 4.298], [4.521, 0.394, 4.134], [11.059, 9.88, 7.338], [9.596, 13.842, 13.823], [0.479, 3.087, 0.449], [11.216, 11.898, 1.414], [10.153, 7.027, 12.74], [11.578, 10.845, 13.133], [8.95, 7.867, 5.703], [10.802, 2.998, 2.496], [1.05, 7.86, 11.385], [12.288, 1.418, 14.606], [10.513, 2.587, 7.531], [0.249, 6.835, 15.16], [10.613, 1.141, 5.633], [5.025, 12.074, 2.629], [12.941, 2.035, 2.864], [5.098, 12.926, 11.568], [10.416, 6.32, 6.675]], "Te": [[11.738, 14.906, 12.81], [7.493, 8.507, 0.073], [12.199, 11.683, 10.864], [1.943, 2.177, 6.402], [13.035, 6.066, 15.127], [9.153, 11.498, 12.969], [4.845, 10.551, 0.623], [6.275, 3.146, 9.036], [3.405, 3.467, 12.236], [2.06, 1.173, 0.848], [11.124, 13.642, 8.266], [9.219, 6.371, 15.03], [13.069, 11.954, 14.858], [12.798, 3.494, 8.105], [14.119, 2.892, 13.62], [7.123, 5.825, 10.521], [5.34, 7.143, 14.041], [0.456, 9.744, 9.746], [9.043, 1.737, 3.763], [2.797, 13.552, 8.101], [9.696, 1.293, 9.524], [8.836, 4.411, 7.076], [9.014, 10.974, 8.372], [7.262, 7.018, 4.043], [12.273, 8.408, 12.882], [12.514, 1.67, 10.258], [2.596, 12.722, 14.444], [4.859, 4.873, 7.047], [5.446, 14.055, 13.803], [13.104, 1.014, 5.142], [5.54, 10.517, 12.172], [9.516, 13.775, 1.147], [0.593, 7.516, 2.349], [11.565, 7.651, 8.506], [0.902, 5.328, 5.96], [6.843, 11.22, 4.118], [14.143, 10.603, 3.598], [14.893, 11.816, 11.405], [0.119, 14.815, 8.363], [2.731, 12.052, 3.743], [4.348, 9.09, 6.502], [8.453, 8.232, 11.403], [5.456, 12.033, 8.09], [10.23, 2.762, 0.043], [14.717, 3.818, 2.675], [1.659, 9.548, 5.68], [5.598, 5.059, 0.601], [3.188, 5.915, 4.689], [13.265, 0.122, 1.303], [5.57, 14.478, 2.141], [12.332, 5.568, 5.207], [0.891, 11.736, 1.633], [4.4, 2.773, 3.278], [6.707, 13.784, 9.857], [7.537, 8.657, 7.652], [10.709, 5.483, 2.959], [12.925, 11.583, 7.336], [10.289, 9.595, 1.342], [8.307, 4.024, 12.187], [5.831, 0.776, 6.267], [1.347, 4.096, 9.849], [4.013, 8.552, 2.446], [1.935, 4.991, 14.848], [12.25, 12.591, 3.619], [2.698, 13.312, 10.885], [0.88, 8.836, 13.738], [10.952, 4.911, 11.658], [10.506, 9.62, 4.88], [4.359, 1.671, 10.372], [2.144, 14.956, 4.882], [3.351, 7.022, 10.797], [9.542, 14.092, 6.072], [13.073, 8.337, 1.81], [7.867, 0.201, 12.903], [14.669, 5.895, 10.967], [0.394, 1.355, 10.443], [4.498, 9.489, 9.84], [0.161, 7.827, 7.154], [5.636, 2.945, 14.059], [1.124, 14.952, 13.837]]}}, "structure_relaxed_by_dft": {"cubic_cell_side_angstrom": 15.324, "positions_angstrom": {"Si": [[4.413, 2.747, 5.877], [5.687, 9.039, 4.281], [4.574, 0.392, 4.135], [10.998, 9.964, 7.407], [9.631, 13.966, 13.933], [0.377, 3.1, 0.32], [11.461, 12.315, 1.483], [10.272, 7.06, 12.861], [11.47, 10.737, 13.971], [8.919, 7.912, 5.796], [10.857, 2.94, 2.533], [1.076, 7.814, 11.597], [12.372, 1.383, 14.703], [10.631, 2.633, 7.615], [0.27, 6.979, 0.026], [10.744, 1.15, 5.755], [4.956, 12.144, 2.64], [12.985, 2.005, 2.84], [5.092, 13.051, 11.575], [10.454, 6.374, 6.677]], "Te": [[11.727, 15.052, 12.874], [7.51, 8.716, 0.099], [12.056, 11.227, 11.425], [1.974, 2.156, 6.423], [13.099, 6.41, 15.098], [9.117, 11.621, 13.173], [4.781, 10.691, 0.597], [6.424, 3.219, 9.099], [3.584, 3.494, 12.359], [2.061, 1.259, 0.677], [11.14, 13.684, 8.575], [9.433, 6.727, 15.243], [13.281, 12.216, 15.034], [12.881, 3.605, 8.211], [14.158, 2.863, 13.646], [7.372, 6.028, 10.471], [5.516, 7.286, 14.143], [0.24, 9.544, 9.924], [9.148, 1.673, 3.858], [2.911, 13.845, 8.171], [9.85, 1.384, 9.67], [8.942, 4.402, 6.995], [8.947, 11.042, 8.453], [7.315, 7.095, 4.034], [12.516, 8.415, 13.112], [12.668, 1.782, 10.377], [2.5, 12.778, 14.679], [4.971, 4.801, 7.215], [5.543, 14.2, 13.807], [13.226, 1.107, 5.156], [5.65, 10.668, 12.148], [9.658, 14.077, 1.131], [0.502, 7.636, 2.439], [11.611, 7.725, 8.492], [1.352, 5.247, 5.144], [6.852, 11.281, 4.031], [14.23, 10.723, 3.785], [14.792, 11.631, 11.509], [0.17, 15.21, 8.472], [2.66, 12.103, 3.831], [4.403, 9.194, 6.521], [8.707, 8.371, 11.451], [5.392, 12.229, 8.03], [10.379, 2.822, 0.056], [14.611, 3.919, 2.446], [1.65, 9.261, 5.912], [5.498, 5.181, 0.623], [3.846, 5.968, 4.336], [13.453, 0.131, 1.261], [5.536, 14.548, 2.142], [12.428, 5.73, 5.249], [0.855, 11.908, 1.642], [4.44, 2.795, 3.316], [6.657, 13.959, 9.813], [7.501, 8.698, 7.767], [10.889, 5.442, 2.961], [12.861, 11.64, 7.602], [10.532, 9.976, 1.13], [8.308, 4.287, 12.372], [5.898, 0.743, 6.287], [1.482, 4.222, 9.761], [4.011, 8.576, 2.435], [1.828, 5.051, 14.956], [12.294, 12.696, 3.822], [2.657, 13.306, 10.901], [0.964, 8.916, 13.91], [11.032, 4.903, 11.851], [10.381, 9.738, 4.954], [4.69, 1.664, 10.632], [2.192, 14.996, 4.842], [3.436, 7.098, 11.021], [9.693, 14.24, 6.298], [13.189, 8.657, 1.954], [7.886, 0.208, 13.012], [14.886, 5.81, 11.069], [0.471, 1.632, 10.535], [4.372, 9.536, 9.975], [0.902, 7.001, 7.299], [5.753, 3.085, 14.217], [1.091, 15.041, 13.919]]}}, "run_times": ["melt and quench on a learned NEP in LAMMPS, and an anneal on PET-MAD-S 1.6, 6 runs (100 atoms): 786 to 1,283 s each on 4 vCPUs (AMD EPYC).", "r²SCAN+rVV10 relaxation in VASP, 6 runs (100 atoms): 916 to 1,915 s each on 16 vCPUs (AMD EPYC, Intel Xeon).", "r²SCAN response to a field in VASP, 3 runs (100 atoms): 3,107 to 12,221 s each on 16 vCPUs (AMD EPYC, Intel Xeon).", "r²SCAN+rVV10 elastic constants in VASP, 6 runs (100 atoms): 829 to 1,764 s each on 16 vCPUs (AMD EPYC, Intel Xeon).", "HSE06 levels in VASP, 4 runs (100 atoms): 162 to 229 s each on 16 vCPUs (AMD EPYC, Intel Xeon).", "r²SCAN optical spectrum in VASP, 4 runs (100 atoms): 590 to 1,138 s each on 16 vCPUs (AMD EPYC, Intel Xeon).", "r²SCAN response to a field in VASP, with no result: 156 s on 16 vCPUs (AMD EPYC).", "r²SCAN+rVV10 force constants in VASP (100 atoms): 766 s on 16 vCPUs (AMD EPYC)."]}